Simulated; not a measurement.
{"formula": "Sc2AlCrO6", "space_group": "R3", "property": "electronic permittivity and Born charges", "method": {"name": "HSE06 perturbation theory, with the ions held, on the structure from r²SCAN+U (U = 1 eV on Cr), in its magnetic order", "program": "dft", "known_error": "In our tests of HSE06 on 15 magnetic insulators, beside four in which it gave no value or didn't finish, the electronic permittivity was typically 6% from the measured one, and no crystal's mean error was much over 10%, except in two compounds of Eu, whose values were 20 and 51% too high."}, "notes": ["The indices and the reflectance, at normal incidence, hold well below the gap and above the vibrations, and the polarisability is by Clausius and Mossotti's relation. A single permittivity is a mean over directions, and the single index and the reflectance follow from the mean electronic permittivity. The principal indices are listed lowest first, and the birefringence is their spread.", "Tensors have x along a and y in the plane of a and b, and a Born tensor is that of the atom at its site's listed position, with a row for each direction of the field. An element's sites are numbered in the structure's order.", "The structure's stability wasn't tested in HSE06.", "The remaining notes are on the crystal's structure and ground state.", "In our tests on oxides, the gap in r²SCAN with a U missed measured ones by 0.5 eV on average, and was about as often too wide as too narrow.", "r²SCAN+U can choose the wrong magnetic order, or give one to a crystal that really has none."], "caution": "Some of these results are doubtful; see the notes after them.", "structure": {"cell": {"a": 5.119, "c": 13.447}, "sites": [["Sc", "3a", 0, 0, 0], ["Sc", "3a", 0, 0, 0.4986], ["Al", "3a", 0, 0, 0.2126], ["Cr", "3a", 0, 0, 0.7104], ["O", "9b", 0.0508, 0.3423, 0.281], ["O", "9b", 0.0583, 0.6999, 0.7842]], "relaxed_in": "r²SCAN+U (U = 1 eV on Cr)", "starting_structure": "a calculated one from the Alexandria database"}, "values": {"electronic_permittivity": 4.12, "refractive_index": 2.03, "principal_refractive_indices": [1.996, 2.048, 2.048], "birefringence": 0.052, "reflectance_below_the_gap": 0.116, "electronic_polarisability_Å3_per_formula_unit": 12.4, "electronic_permittivity_tensor": [[4.19, 0, 0], [0, 4.19, 0], [0, 0, 3.98]], "born_charges_e": [{"site": "Sc1", "mean": 3.79, "tensor": [[4.05, -0.25, 0], [0.25, 4.05, 0], [0, 0, 3.28]]}, {"site": "Sc2", "mean": 3.83, "tensor": [[3.86, 0.02, 0], [-0.02, 3.86, 0], [0, 0, 3.76]]}, {"site": "Al", "mean": 3.3, "tensor": [[3.27, 0.19, 0], [-0.19, 3.27, 0], [0, 0, 3.36]]}, {"site": "Cr", "mean": 2.99, "tensor": [[3.04, 0.15, 0], [-0.15, 3.04, 0], [0, 0, 2.9]]}, {"site": "O1", "mean": -2.3, "tensor": [[-2.28, -0.31, 0.33], [-0.22, -2.38, -0.3], [0.4, -0.36, -2.24]]}, {"site": "O2", "mean": -2.34, "tensor": [[-2.44, 0.05, 0.01], [0.03, -2.39, 0.63], [0, 0.71, -2.19]]}]}, "ground_state": {"method": "r²SCAN+U", "program": "dft", "energy_above_hull_meV_per_atom": 52, "magnetic_order": "antiferromagnetic"}, "notes_on_the_results": {"notes": ["Those differ slightly, which adds to the error of any difference between the runs, and can by itself fail a check.", "The field's k-mesh was a little too coarse. So HSE06's response is corrected by half of the change that PBEsol+U shows from that mesh to a converged one, since HSE06's electronic permittivity changed by about that share in our tests. Uncorrected, the mean electronic permittivity is 4.10."]}, "run_times": {"this_property": ["HSE06 single point (20 atoms, 16 k-points, spin-polarised): 42 s on 16 vCPUs (Intel Xeon).", "HSE06 DFPT permittivity and Born charges with their ground state (20 atoms, 16 k-points, spin-polarised): 8.4 min on 16 vCPUs (AMD EPYC).", "PBEsol+U single point (20 atoms, 49 k-points, spin-polarised): 22 s on 4 vCPUs (Intel Xeon).", "PBEsol+U single point (20 atoms, 242 k-points, spin-polarised): 22 s on 16 vCPUs (Intel Xeon).", "PBEsol+U single point with band energies, 2 runs (20 atoms, 242 k-points, spin-polarised): 7 s (bands at 15 k-points) and 10 s (bands at 48 k-points) on 16 vCPUs (AMD EPYC).", "PBEsol+U DFPT permittivity and Born charges with their ground state (20 atoms, 16 k-points, spin-polarised): 25 s on 16 vCPUs (AMD EPYC).", "PBEsol+U DFPT permittivity and Born charges with their ground state (20 atoms, 49 k-points, further k-points of its own for the field's response, spin-polarised): 11 s on 16 vCPUs (AMD EPYC).", "Together these used 2.8 vCPU-hours."]}}